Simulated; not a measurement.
{"material": "amorphous SiO₂/largely crystalline HfO₂ with an oxide layer of 50% Dy and 50% Y", "family": "dipole layers between amorphous silica and largely crystalline hafnia", "design": {"dopant": "Dy", "codopant": "Y", "share": 50}, "added_cations_1e14_per_cm2": {"Dy": 3.63, "Y": 3.63}, "method": "Learned potentials made this structure. NEP89 quenched the two films, and PET-MAD relaxed them, and then, with every mass set to 25 u, melted the middle of the stack at 5000 K, held it at 3200 K for 4.5 ps, cooled it to 1400 K in 9 ps and then to 100 K, and relaxed it. r²SCAN in our DFT code at 500 eV (PAW, Γ point, dipole correction) then relaxed it for up to 12 steps, towards 0.12 eV/Å. Atoms tagged 0 stayed where the potentials put them, and those tagged 2 moved as one body. The undoped stacks' and crystalline oxides' values were calculated beforehand in our DFT code, with the same PAW files. A threshold shift is the vacuum step of a blank, which is the same stack with a layer of HfO₂, less this stack's. The learned potential is poor for open 4f shells, so it melted Y in place of Dy, and only the DFT relaxation tells the two apart. There Dy is trivalent, with its 4f electrons held in the core, so their levels are left out of the gap.", "check_against_measurements": "This method missed its check: for six elements, differences between mean shifts were 0.32 V off, where 0.25 was allowed and predicting no change gives 0.44. That supports a large change's direction, and not its size. The other quantities are unchecked. Measured with Dy alone, in other stacks: about −0.25 V from a 1 nm cap, of which an unknown share reached the interface (Van Elshocht et al., Journal of Vacuum Science and Technology B 27, 209, 2009). Measured with Y alone, in other stacks: −0.14 V for 0.1 nm of its oxide, and −0.22 V for 0.7 nm (Zheng et al., IEEE Transactions on Electron Devices, 2022).", "limits": "There is no silicon channel, gate metal or fixed charge, and the layer was put at the interface by hand. The potentials have no explicit long-range electrostatics. PET-MAD's energies favour large dipoles more than r²SCAN's do, so it probably exaggerates differences between layers. The slab's free faces can set its gap. The melt's height is fixed by an assumed volume for each oxide, which the added thickness mostly repeats.", "note": "This is one small glass. Its step scatters from glass to glass by 0.6 to 1.2 V, depending on the layer, so only the mean of many is a prediction. A state's shares are as our DFT code divides it among the atoms, and another division would give other shares.", "caution": "Some of these results are doubtful; see the notes after them.", "zero_of_the_shifts": "The blank only adds HfO₂ to HfO₂, which should shift nothing, yet its vacuum step lies 0.26 ± 0.05 V from that of the stack with no layer, for an unknown cause. So the zero of these shifts is unsure by about that much, and those from the blank were mostly more negative than the measured ones.", "threshold_shift_of_all_cells_V": {"mean": -0.301, "standard_error": 0.07, "cells": 128, "mean_from_the_stack_with_no_layer": -0.036}, "r2SCAN": {"vacuum_step_hafnia_less_silica_eV": -1.038, "slab_gap_eV": 4.018, "highest_filled_state_shares": {"Si": 0.0, "O": 0.94, "Hf": 0.03, "Y": 0.01, "Dy": 0.02}, "lowest_empty_state_shares": {"Si": 0.0, "O": 0.39, "Hf": 0.61, "Y": 0.0, "Dy": 0.0}, "threshold_shift_V": -0.794, "largest_force_left_eV_per_angstrom": 0.083, "dopants": {"Dy": {"effective_coordination_number": 4.98, "oxygen_bond_angstrom": 2.244, "share_of_its_oxygens_on_Si": 0.63, "share_of_its_oxygens_on_Hf": 0.32}, "Y": {"effective_coordination_number": 5.58, "oxygen_bond_angstrom": 2.286, "share_of_its_oxygens_on_Si": 0.5, "share_of_its_oxygens_on_Hf": 0.5}}, "Si_O_Si_bridges": 41, "oxygens_on_one_Si": 14, "O_O_bonds": 0}, "structure_from_the_learned_potentials": {"cell_angstrom": [10.5, 10.5, 29.0], "elements": "Si O O O O Si O Si O O O O O O O O Si O O O O Si Si O Si Si Si Si O O O O O O O O O Si O O O Si Si O O O Si O Si Si Si Si O O Si O O O O O O O Si Si O O Si Si O Si O O Hf O O O Hf O O Hf O Hf Hf Hf O O O Hf Hf Hf O O O O O O O O O O O Hf O Hf Hf O O O Hf Hf O Hf O Hf O O O O O Hf Hf O O O O O Hf O O O O Hf Hf O Hf O O O O O O O Hf Hf O O Y O O O O O O Dy Y Dy Y O Dy Dy O Y O O", "tags": "11111001100110100000000001110111011111111100100110011011011010110000000121211111112121121212121212212222112111111121222221222111221221112222122211111111111111111111", "positions_angstrom": [[1.595, 9.856, 11.548], [5.668, 9.634, 14.588], [8.131, 7.26, 12.92], [1.975, 8.351, 11.109], [4.204, 0.164, 10.45], [8.188, 0.898, 6.895], [1.486, 5.811, 5.246], [3.873, 1.066, 11.784], [0.459, 8.024, 14.865], [5.612, 6.841, 7.243], [10.018, 4.666, 8.506], [8.164, 3.33, 9.977], [2.411, 9.13, 16.376], [2.063, 1.444, 7.866], [8.656, 8.628, 10.607], [3.98, 1.221, 5.918], [5.26, 0.381, 6.488], [0.76, 6.857, 7.562], [5.217, 0.581, 8.089], [10.128, 4.132, 5.999], [8.543, 2.496, 7.222], [6.962, 6.324, 8.041], [1.515, 7.2, 6.156], [6.756, 0.891, 6.083], [4.861, 9.972, 9.197], [1.553, 6.798, 11.23], [9.35, 2.318, 10.481], [9.331, 0.337, 12.636], [9.312, 0.175, 5.921], [3.53, 2.581, 11.486], [8.554, 5.895, 10.702], [3.213, 7.611, 14.516], [3.102, 7.544, 6.369], [0.156, 9.968, 12.275], [1.404, 3.082, 16.192], [2.664, 0.162, 12.446], [6.307, 9.442, 9.884], [10.318, 2.995, 13.248], [1.56, 0.083, 10.111], [10.286, 1.715, 9.281], [6.499, 5.41, 9.316], [3.893, 7.085, 13.098], [1.259, 4.335, 5.96], [4.125, 8.691, 8.504], [1.514, 5.892, 9.862], [7.865, 5.227, 7.176], [2.407, 1.551, 6.236], [0.043, 6.936, 11.831], [1.9, 7.83, 15.531], [0.943, 5.465, 8.383], [9.067, 4.085, 7.255], [7.791, 9.118, 9.256], [5.227, 1.014, 12.709], [0.387, 9.993, 7.785], [8.974, 7.224, 11.512], [8.706, 1.012, 11.263], [1.448, 0.438, 5.54], [8.268, 9.912, 13.394], [2.721, 6.192, 12.24], [7.754, 7.709, 8.474], [9.664, 1.557, 13.65], [8.077, 10.421, 8.24], [7.443, 4.731, 10.479], [2.382, 2.915, 14.894], [0.643, 8.482, 5.603], [5.111, 9.277, 6.164], [0.287, 9.986, 6.162], [4.492, 8.036, 7.047], [2.027, 2.975, 5.502], [0.948, 0.635, 8.787], [1.867, 4.512, 7.463], [10.196, 3.129, 11.616], [8.325, 9.652, 22.215], [8.759, 4.439, 17.79], [4.444, 9.645, 23.701], [5.825, 2.444, 19.582], [7.348, 2.899, 18.299], [6.221, 4.774, 18.467], [9.113, 7.686, 17.992], [2.208, 6.2, 18.445], [0.64, 0.95, 17.904], [4.748, 8.012, 19.666], [0.49, 0.891, 23.312], [9.829, 0.943, 19.559], [7.21, 0.903, 21.932], [8.602, 9.586, 20.034], [0.557, 9.816, 19.809], [5.742, 0.898, 23.326], [7.296, 9.542, 18.385], [3.082, 6.136, 22.221], [3.318, 9.593, 19.903], [1.636, 9.638, 23.74], [6.162, 2.594, 16.752], [4.445, 6.14, 23.703], [3.656, 6.091, 20.069], [1.637, 6.136, 23.74], [7.364, 8.664, 16.52], [6.89, 6.152, 23.754], [1.64, 2.637, 23.739], [8.639, 6.107, 20.06], [4.495, 4.396, 21.738], [0.493, 7.889, 23.317], [4.491, 0.893, 21.74], [0.492, 4.389, 23.316], [1.878, 2.662, 18.236], [3.187, 1.053, 18.094], [4.448, 2.648, 23.695], [6.458, 7.593, 18.732], [7.616, 6.329, 17.581], [10.133, 7.896, 19.676], [3.452, 4.293, 17.999], [4.657, 0.765, 19.482], [3.859, 7.481, 17.96], [9.944, 4.543, 19.655], [9.738, 0.903, 21.728], [3.292, 2.67, 20.058], [9.742, 7.897, 21.733], [4.495, 7.888, 21.743], [9.695, 9.652, 23.686], [5.741, 4.398, 23.328], [8.328, 6.152, 22.221], [5.959, 3.561, 14.346], [7.213, 7.9, 21.935], [6.89, 2.65, 23.748], [6.887, 9.65, 23.745], [5.906, 9.737, 20.009], [4.65, 4.194, 19.654], [3.281, 4.256, 14.668], [1.964, 0.888, 21.924], [9.696, 6.146, 23.694], [6.101, 6.224, 16.116], [8.326, 2.653, 22.217], [3.081, 9.639, 22.222], [3.44, 1.73, 15.091], [1.928, 9.888, 18.232], [0.538, 2.677, 19.738], [9.739, 4.4, 21.732], [1.968, 7.887, 21.931], [7.212, 4.405, 21.937], [1.964, 4.388, 21.926], [8.555, 2.795, 20.057], [9.698, 2.648, 23.688], [5.743, 7.896, 23.33], [3.08, 2.64, 22.218], [8.639, 6.174, 15.67], [0.769, 6.133, 20.013], [4.923, 4.417, 16.202], [8.22, 0.96, 18.192], [9.563, 4.172, 14.069], [0.862, 4.605, 18.1], [5.476, 10.265, 17.644], [1.775, 6.382, 16.354], [4.525, 8.238, 12.219], [4.535, 4.029, 12.714], [5.486, 1.267, 15.053], [8.855, 8.29, 14.933], [10.488, 4.968, 16.052], [6.639, 4.483, 11.839], [5.097, 8.383, 16.216], [6.168, 9.507, 12.506], [1.277, 7.955, 18.432], [7.322, 5.272, 13.949], [1.388, 2.898, 13.602], [5.078, 6.056, 13.488]]}, "structure_after_r2SCAN": {"cell_angstrom": [10.5, 10.5, 29.0], "elements": "Si O O O O Si O Si O O O O O O O O Si O O O O Si Si O Si Si Si Si O O O O O O O O O Si O O O Si Si O O O Si O Si Si Si Si O O Si O O O O O O O Si Si O O Si Si O Si O O Hf O O O Hf O O Hf O Hf Hf Hf O O O Hf Hf Hf O O O O O O O O O O O Hf O Hf Hf O O O Hf Hf O Hf O Hf O O O O O Hf Hf O O O O O Hf O O O O Hf Hf O Hf O O O O O O O Hf Hf O O Y O O O O O O Dy Y Dy Y O Dy Dy O Y O O", "tags": "11111001100110100000000001110111011111111100100110011011011010110000000121211111112121121212121212212222112111111121222221222111221221112222122211111111111111111111", "positions_angstrom": [[1.566, 9.839, 11.538], [5.526, 9.574, 14.416], [8.132, 7.246, 12.867], [1.941, 8.34, 11.087], [4.182, 0.143, 10.442], [8.188, 0.898, 6.895], [1.486, 5.811, 5.246], [3.829, 1.053, 11.766], [0.514, 8.144, 14.692], [5.612, 6.841, 7.243], [10.018, 4.666, 8.506], [8.129, 3.322, 9.871], [2.486, 9.086, 16.229], [2.063, 1.444, 7.866], [8.667, 8.621, 10.586], [3.98, 1.221, 5.918], [5.26, 0.381, 6.488], [0.76, 6.857, 7.562], [5.217, 0.581, 8.089], [10.128, 4.132, 5.999], [8.543, 2.496, 7.222], [6.962, 6.324, 8.041], [1.515, 7.2, 6.156], [6.756, 0.891, 6.083], [4.861, 9.972, 9.197], [1.544, 6.783, 11.211], [9.31, 2.314, 10.389], [9.285, 0.341, 12.551], [9.312, 0.175, 5.921], [3.434, 2.552, 11.476], [8.557, 5.889, 10.637], [3.258, 7.557, 14.398], [3.102, 7.544, 6.369], [0.111, 9.961, 12.228], [1.441, 2.998, 16.047], [2.658, 0.108, 12.439], [6.312, 9.446, 9.863], [10.262, 3.014, 13.123], [1.548, 0.093, 10.118], [10.272, 1.713, 9.219], [6.477, 5.412, 9.305], [3.925, 7.009, 12.985], [1.259, 4.335, 5.96], [4.125, 8.691, 8.504], [1.517, 5.889, 9.845], [7.865, 5.227, 7.176], [2.407, 1.551, 6.236], [0.033, 6.9, 11.808], [1.922, 7.823, 15.364], [0.943, 5.465, 8.383], [9.067, 4.085, 7.255], [7.799, 9.119, 9.246], [5.235, 1.04, 12.617], [0.387, 9.993, 7.785], [8.974, 7.204, 11.466], [8.673, 1.008, 11.17], [1.448, 0.438, 5.54], [8.204, 9.934, 13.304], [2.709, 6.154, 12.185], [7.754, 7.709, 8.474], [9.641, 1.57, 13.541], [8.077, 10.421, 8.24], [7.448, 4.72, 10.432], [2.384, 2.898, 14.724], [0.643, 8.482, 5.603], [5.111, 9.277, 6.164], [0.287, 9.986, 6.162], [4.492, 8.036, 7.047], [2.027, 2.975, 5.502], [0.948, 0.635, 8.787], [1.867, 4.512, 7.463], [10.146, 3.151, 11.503], [8.308, 9.59, 22.015], [8.754, 4.328, 17.598], [4.427, 9.583, 23.501], [5.806, 2.375, 19.43], [7.326, 2.807, 18.14], [6.216, 4.698, 18.304], [8.937, 7.857, 17.886], [2.166, 6.157, 18.252], [0.637, 0.88, 17.732], [4.72, 7.941, 19.466], [0.473, 0.828, 23.112], [9.824, 0.88, 19.373], [7.193, 0.841, 21.732], [8.602, 9.554, 19.877], [0.569, 9.76, 19.651], [5.725, 0.836, 23.125], [7.329, 9.445, 18.191], [3.065, 6.074, 22.021], [3.315, 9.523, 19.698], [1.618, 9.576, 23.539], [6.061, 2.485, 16.671], [4.427, 6.078, 23.502], [3.614, 6.031, 19.878], [1.62, 6.073, 23.54], [7.331, 8.736, 16.253], [6.872, 6.09, 23.553], [1.622, 2.575, 23.538], [8.594, 6.038, 19.777], [4.477, 4.334, 21.537], [0.475, 7.827, 23.116], [4.473, 0.831, 21.54], [0.474, 4.326, 23.115], [1.89, 2.595, 18.077], [3.189, 0.994, 17.907], [4.43, 2.586, 23.494], [6.377, 7.521, 18.453], [7.65, 6.239, 17.48], [10.109, 7.886, 19.493], [3.435, 4.242, 17.817], [4.686, 0.673, 19.265], [3.807, 7.399, 17.773], [9.94, 4.466, 19.458], [9.72, 0.84, 21.528], [3.263, 2.626, 19.862], [9.725, 7.835, 21.532], [4.478, 7.826, 21.543], [9.678, 9.59, 23.486], [5.724, 4.336, 23.127], [8.31, 6.09, 22.021], [6.016, 3.502, 14.299], [7.195, 7.838, 21.735], [6.873, 2.587, 23.547], [6.87, 9.587, 23.544], [5.916, 9.642, 19.815], [4.625, 4.125, 19.47], [3.313, 4.222, 14.55], [1.946, 0.826, 21.724], [9.679, 6.084, 23.494], [6.205, 6.129, 15.957], [8.308, 2.59, 22.016], [3.063, 9.577, 22.022], [3.424, 1.691, 14.806], [1.93, 9.828, 18.053], [0.523, 2.618, 19.558], [9.722, 4.338, 21.531], [1.951, 7.825, 21.731], [7.195, 4.343, 21.736], [1.947, 4.326, 21.726], [8.541, 2.724, 19.869], [9.681, 2.586, 23.488], [5.726, 7.833, 23.13], [3.063, 2.578, 22.017], [8.749, 6.205, 15.626], [0.727, 6.095, 19.812], [4.942, 4.367, 16.076], [8.213, 0.885, 18.006], [9.476, 4.169, 13.943], [0.85, 4.545, 17.917], [5.441, 10.169, 17.467], [1.717, 6.36, 16.152], [4.564, 8.128, 12.066], [4.632, 3.914, 12.653], [5.45, 1.168, 14.976], [8.891, 8.303, 14.804], [10.504, 4.879, 15.873], [6.698, 4.432, 11.808], [5.118, 8.301, 16.067], [6.126, 9.503, 12.395], [1.184, 7.905, 18.185], [7.334, 5.268, 13.916], [1.326, 3.003, 13.488], [5.094, 5.976, 13.401]]}, "notes_on_the_results": {"known_limit": "Where our DFT code holds a lanthanide's 4f shell in the core, it uses pslibrary's PAW files with an added f projector. That projector was set by agreement with VASP, so a repeat in VASP isn't wholly independent. "}, "run_times": ["melt and quench of 2 cells with the learned potential PET-MAD, 64 runs (164 atoms): 2,441 to 5,552 s each on 4 vCPUs (AMD EPYC, Intel Xeon).", "r²SCAN relaxation in our DFT code, 128 runs (164 atoms): 108 to 2,228 s each on 16 vCPUs (AMD EPYC, Intel Xeon).", "HSE06 single point in our DFT code, 4 runs (164 atoms): 458 to 1,429 s each on 16 vCPUs (AMD EPYC, Intel Xeon)."]}